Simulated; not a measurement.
{"formula": "Cs2KUF8", "space_group": "I-4m2", "property": "electric field gradients and quadrupole couplings", "method": {"name": "r²SCAN+U (U = 1 eV on uranium)", "program": "dft", "known_error": "In our tests on 74 crystals, none a known magnet or with a U, 83 quadrupole couplings lay typically 10% from the measured ones, but small ones can be far off, and in four salts with nearly degenerate d orbitals Fe's Mössbauer splittings were mostly 1.6 to 3 times too large."}, "notes": ["The gradients are for atoms at rest. Vzz is the tensor's principal value of largest size. A coupling is the size of eQVzz/h, for the isotope's tabulated quadrupole moment Q (Stone, IAEA, INDC(NDS)-0833, 2021). A site's number counts its element's sites in the structure's order.", "Spin–orbit coupling is left out, which can move the gradients at and beside U. In our tests it moved some heavy elements' by next to nothing, and Bi's in Bi₂Se₃ by over half.", "The gradients are those of the magnetic state, whose order, uneven filling of the orbitals or slight distortion can give a site a gradient or an asymmetry that the structure's symmetry forbids. Where it makes a site's atoms differ, the largest is given. An NQR line leaves out the hyperfine field of that order, which would split it.", "The remaining notes are on the crystal's structure and ground state.", "The ground state's moments on uranium are the spins alone, without the orbital moments that spin–orbit coupling brings. The real moments on uranium, and their order, may be quite different, or they may vanish.", "In our tests on UO₂, CeO₂ and CeF₃, the gap in r²SCAN+U was about 1 to 3 eV too narrow (against the measured gaps in Chen and Kaltsoyannis, J. Phys. Chem. C 126, 11426, 2022; Lukens et al., Chemical Science, 2023; and Itoh et al., Journal of Luminescence, 2009).", "With spin–orbit coupling a gap in r²SCAN+U is usually too narrow, so it needn't be nearer the real one than the gap without.", "r²SCAN+U can choose the wrong magnetic order, or give one to a crystal that really has none."], "caution": "The crystal's structure or ground state is in some doubt; see the notes after the results.", "values": {"sites": {"Cs1": {"Vzz_1e21_V_per_m2": -1.22, "asymmetry": 0.0, "isotope": "133Cs", "quadrupole_coupling_size_MHz": 0.101, "highest_NQR_line_MHz": 0.022}, "Cs2": {"Vzz_1e21_V_per_m2": 12.4, "asymmetry": 0.0, "isotope": "133Cs", "quadrupole_coupling_size_MHz": 1.02, "highest_NQR_line_MHz": 0.22}, "K": {"Vzz_1e21_V_per_m2": -0.47, "asymmetry": 0.0, "Vzz_axis": "along c", "isotope": "39K", "quadrupole_coupling_size_MHz": 0.689, "highest_NQR_line_MHz": 0.344}, "U": {"Vzz_1e21_V_per_m2": null}, "F": {"Vzz_1e21_V_per_m2": 6.08, "asymmetry": 0.17}}}, "structure": {"cell": {"a": 6.431, "c": 11.947}, "sites": [["Cs", "2a", 0, 0, 0], ["Cs", "2c", 0, 0.5, 0.25], ["K", "2b", 0, 0, 0.5], ["U", "2d", 0, 0.5, 0.75], ["F", "16j", 0.1933, 0.2972, 0.6436]], "relaxed_in": "r²SCAN+U (U = 1 eV on uranium)", "starting_structure": "a calculated one from the Alexandria database"}, "ground_state": {"method": "r²SCAN+U", "program": "dft", "energy_above_hull_meV_per_atom": 23, "magnetic_order": "ferromagnetic", "kind_of_order_is_decided_in_this_method": false}, "notes_on_the_results": {"notes": ["In 10²¹ V/m², Vzz comes out as +2.78 (asymmetry 0.00) at U. That isn't given as a value, since the f shell may be partly filled, and this calculation can't be relied on for which of its orbitals are filled.", "The remaining notes are on the crystal's structure and ground state.", "The magnetic order is undecided, since the lowest states are too close to rank with confidence.", "The electrons with a U may settle in several states, and this is the lowest that a search found in this cell."]}, "run_times": {"this_property": ["r²SCAN+U single point with electric field gradients (12 atoms, 144 k-points, spin-polarised): 43 s on 4 vCPUs (Intel Xeon)."]}}